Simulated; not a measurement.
{"formula": "Y4CoSn", "space_group": "C2/c", "property": "electric field gradients and quadrupole couplings", "method": {"name": "r²SCAN", "program": "dft", "known_error": "In our tests on 74 crystals, none a known magnet or with a U, 83 quadrupole couplings lay typically 10% from the measured ones, but small ones can be far off, and in four salts with nearly degenerate d orbitals Fe's Mössbauer splittings were mostly 1.6 to 3 times too large."}, "notes": ["The gradients are for atoms at rest. Vzz is the tensor's principal value of largest size. A coupling is the size of eQVzz/h, for the isotope's tabulated quadrupole moment Q (Stone, IAEA, INDC(NDS)-0833, 2021). A site's number counts its element's sites in the structure's order.", "Spin–orbit coupling is left out, which can move the gradients at and beside Sn. In our tests it moved some heavy elements' by next to nothing, and Bi's in Bi₂Se₃ by over half.", "The gradients are those of the magnetic state, whose order, uneven filling of the orbitals or slight distortion can give a site a gradient or an asymmetry that the structure's symmetry forbids. Where it makes a site's atoms differ, the largest is given. An NQR line leaves out the hyperfine field of that order, which would split it.", "The remaining notes are on the crystal's structure and ground state.", "r²SCAN puts the magnetic metals Cr, Fe and Co too low in energy beside many of their compounds, so one that has been made can seem unstable, most of all where that element is among its competing phases.", "r²SCAN can give a metal moments that are too large, or that the real one lacks, and can choose the wrong order."], "caution": "Some of these results are doubtful; see the notes after them.", "values": {"sites": {"Y1": {"Vzz_1e21_V_per_m2": -3.78, "asymmetry": 0.86}, "Y2": {"Vzz_1e21_V_per_m2": -3.04, "asymmetry": 0.57}, "Co": {"Vzz_1e21_V_per_m2": -0.95, "asymmetry": 0.49, "Vzz_axis": "at 52° to its shortest bond (to Y)", "isotope": "59Co", "quadrupole_coupling_size_MHz": 9.66, "highest_NQR_line_MHz": 2.02}, "Sn": {"Vzz_1e21_V_per_m2": 12.5, "asymmetry": 0.06}}}, "structure": {"cell": {"a": 8.637, "b": 13.054, "c": 6.159, "beta": 109.4}, "sites": [["Y", "8f", 0.1068, 0.1674, 0.0505], ["Y", "8f", 0.2172, 0.4257, 0.3849], ["Co", "4e", 0, 1.0003, 0.25], ["Sn", "4e", 0, 0.6265, 0.25]], "relaxed_in": "r²SCAN", "starting_structure": "a calculated one from the Alexandria database"}, "ground_state": {"method": "r²SCAN", "program": "dft", "energy_above_hull_meV_per_atom": 82, "magnetic_order": "antiferromagnetic"}, "notes_on_the_results": {"notes": ["By Löwdin's projections, Co's d orbitals hold 7.85 electrons, and dxy + dx²−y² − (dxz + dyz)/2 − dz² is 0.00, with z along the axis of Vzz. These counts move charge from anions to cations, so they compare only between sites with like neighbours, and to about 0.03 electron. A positive imbalance makes Vzz more positive, but uneven p orbitals, which aren't counted, often outweigh it.", "At Y1, Y2 and Sn, a coarser mesh of k-points may change the gradient by up to a quarter, or by 0.04 × 10²¹ V/m² where it is small.", "Where the asymmetry is near 1, Vzz's sign and axis say little."]}, "run_times": {"this_property": ["r²SCAN single point with electric field gradients, 2 runs (24 atoms, spin-polarised): 3.6 min (144 k-points) and 8.3 min (288 k-points) on 16 vCPUs (Intel Xeon).", "r²SCAN single point (24 atoms, 144 k-points, spin-polarised): 4.3 min on 16 vCPUs (Intel Xeon).", "Together these used 4.3 vCPU-hours."]}}